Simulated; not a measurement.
{"formula": "Tl3UCl6", "space_group": "P2_1/c", "property": "orbital make-up of the electronic states", "method": {"name": "r²SCAN+U (U = 1 eV on uranium), with Löwdin's projections of the states", "program": "dft", "known_error": "We haven't tested it with a U on an f shell, and without a U another choice of orbitals often changes a share by 10 to 60% of itself, and typically moves a centre by 0.1 eV, or by 0.3 for an early metal's d and 0.7 for a metal's p."}, "notes": ["The DFT code projects the states on free atoms' orbitals, made orthogonal by Löwdin's method, and our own script averages over energy, so counts and shares are approximate.", "A shell's centre is the mean energy of the middle 80% of its filled states, over all its element's atoms, and its marks are the means around their 10% and 90% points. Its count includes its share of the bonds, so a formally empty shell has one too.", "Energies are from the valence-band top, and states are counted down to −12 eV, or −17 for Tl 6s, Tl 6p, U 6d and Cl 3p. A shell may have gaps between its marks, so its centre is a mean and needn't be a level. Weight in a distant band can pull a mark far out, and the centre too.", "The U lowers the filled states of the shell that it acts on and raises the empty ones, so these figures depend on its size.", "In reality the 5f states of U are much changed by spin–orbit coupling and by correlation, which are left out, so their figures are only a rough guide.", "The shares of the highest filled and the lowest empty state are means over any states that are degenerate with them. Those within 0.3 eV can differ, since a flatter band nearby can outweigh that state.", "The rest of the states lies in shells that aren't named, such as most elements' outer s, or in no orbital, as between the atoms. Most metals' empty p shells aren't projected on, so their neighbours' counts and shares take in part of that weight.", "The d shell of U is wide enough to take in part of the neighbours' states, so its weight in the filled states can be too high.", "These states are calculated without spin–orbit coupling, which would split Tl 6p.", "The remaining notes are on the crystal's structure and ground state.", "The ground state's moments on uranium are the spins alone, without the orbital moments that spin–orbit coupling brings. The real moments on uranium, and their order, may be quite different, or they may vanish.", "In our tests on UO₂, CeO₂ and CeF₃, the gap in r²SCAN+U was about 1 to 3 eV too narrow (against the measured gaps in Chen and Kaltsoyannis, J. Phys. Chem. C 126, 11426, 2022; Lukens et al., Chemical Science, 2023; and Itoh et al., Journal of Luminescence, 2009).", "With spin–orbit coupling a gap in r²SCAN+U is usually too narrow, so it needn't be nearer the real one than the gap without.", "r²SCAN+U can choose the wrong magnetic order, or give one to a crystal that really has none."], "caution": "The crystal's structure or ground state is in some doubt; see the notes after the results.", "values": {"filled_shells": {"Tl 6s": {"electrons_per_atom": 1.9, "centre_eV": -5.31, "lower_mark_eV": -6.6, "upper_mark_eV": -2.8}, "Tl 6p": {"electrons_per_atom": 0.7, "centre_eV": null, "lower_mark_eV": null, "upper_mark_eV": -3.7}, "U 6d": {"electrons_per_atom": 1.6, "centre_eV": null, "lower_mark_eV": null, "upper_mark_eV": -3.7}, "U 5f": {"electrons_per_atom": 3.2, "centre_eV": -0.08, "lower_mark_eV": -2.1, "upper_mark_eV": 0.0}, "Cl 3p": {"electrons_per_atom": 5.4, "centre_eV": -4.06, "lower_mark_eV": -5.3, "upper_mark_eV": -3.1}}, "shares_within_0.3_eV_of_the_valence_band_top_percent": {"U 5f": 96, "Cl 3p": 3, "Tl 6p": 1}, "shares_within_0.3_eV_of_the_conduction_band_bottom_percent": {"Tl 6p": 76, "Cl 3p": 6, "U 6d": 4, "U 5f": 3, "Tl 6s": 1, "the rest": 10}, "shares_of_the_highest_filled_state_percent": {"U 5f": 94, "Cl 3p": 5}, "shares_of_the_lowest_empty_state_percent": {"Tl 6p": 71, "U 6d": 13, "Tl 6s": 3, "Cl 3p": 3, "the rest": 10}, "other_spins_edge_below_the_valence_band_top_eV": 2.61, "other_spins_edge_above_the_conduction_band_bottom_eV": 0.08, "top_and_bottom_have_opposite_spins": false}, "structure": {"cell": {"a": 7.441, "b": 8.348, "c": 12.576, "beta": 121.2}, "sites": [["Tl", "2a", 0, 0, 0], ["Tl", "4e", 0.2013, 0.0804, 0.736], ["U", "2d", 0.5, 0, 0.5], ["Cl", "4e", 0.1426, 0.1631, 0.4547], ["Cl", "4e", 0.2593, 0.7232, 0.4166], ["Cl", "4e", 0.4119, 0.0697, 0.2623]], "relaxed_in": "r²SCAN+U (U = 1 eV on uranium)", "starting_structure": "a calculated one from the Alexandria database"}, "ground_state": {"method": "r²SCAN+U", "program": "dft", "energy_above_hull_meV_per_atom": 31, "magnetic_order": "ferromagnetic", "kind_of_order_is_decided_in_this_method": false}, "notes_on_the_results": {"notes": ["Part of Tl 6p lies far down, among the s bands, which pull its lower mark down to −16.2 eV, and can pull its centre too, which comes out at −6.25 eV, so neither is given as a value.", "Part of U 6d lies far down, among the s bands, which pull its lower mark down to −16.3 eV, and can pull its centre too, which comes out at −6.69 eV, so neither is given as a value.", "The remaining notes are on the crystal's structure and ground state.", "The magnetic order is undecided, since the lowest states are too close to rank with confidence. The spins lie 7.4 Å or more apart and hardly couple, so they would be paramagnetic at all but the lowest temperatures.", "The electrons with a U may settle in several states, and this is the lowest that a search found in this cell."]}, "run_times": {"this_property": ["r²SCAN+U single point with density of states (20 atoms, 36 k-points, 336-point k-mesh for the density of states, spin-polarised): 3.8 min on 16 vCPUs (Intel Xeon)."]}}